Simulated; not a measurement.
{"formula": "Cu3Zn13", "space_group": "Amm2", "property": "optical response and colour of a metal", "method": {"name": "r²SCAN", "program": "dft", "known_error": "In our tests on 21 metals, its reflectance near 633 nm missed the measured one by 4 percentage points in the median, but by 19 to 28 in copper, TiN and AuAl₂, and in an earlier test by 38 in VN."}, "notes": ["The spectrum is that of independent particles, without local fields or spin–orbit coupling. The free electrons' damping isn't calculated, but taken as 0.1 eV. The transitions between bands are smeared by 0.1 eV, and their lifetimes, which would smooth peaks and dips, are left out.", "A reflectance is a flat surface's at normal incidence, and the colour is that of its mirror reflection in daylight. They and ε are means over polarisations. The film is free-standing and has that mean ε, and the sunlight is AM1.5G. The sphere is far smaller than the wavelength, and a value for a range is a mean over photon energy.", "The lowest plasmon is taken as the first energy at which ε₁ rises through zero with an ε₂ under 2, or under 5 if that zero is sharp. The strongest peak of energy loss can lie far higher. Over 8 eV ε₁ often grazes zero, so the plasmon can be many eV wide, and another zero could have counted. Its energy hasn't been tested against measurement."], "structure": {"cell": {"a": 5.409, "b": 8.452, "c": 9.37}, "sites": [["Cu", "2a", 0, 0, 0], ["Cu", "4c", 0.2454, 0, 0.2494], ["Zn", "2a", 0, 0, 0.4975], ["Zn", "2b", 0.5, 0, 0.0068], ["Zn", "2b", 0.5, 0, 0.4987], ["Zn", "4c", 0.249, 0, 0.756], ["Zn", "4d", 0, 0.2466, 0.3344], ["Zn", "4e", 0.5, 0.2428, 0.3316], ["Zn", "8f", 0.2459, 0.2443, 0.0854]], "relaxed_in": "r²SCAN", "starting_structure": "a calculated one from the Alexandria database"}, "values": {"unscreened_plasma_energy_of_free_electrons_eV": 8.29, "least_unscreened_plasma_energy_over_polarisations_eV": 8.18, "polarisation_of_plasmon_and_onset": "none, as they are those of the mean ε", "lowest_plasmon_eV": 12.35, "interband_onset_eV": null, "reflectance_percent": {"450 nm": 74, "550 nm": 68, "633 nm": 63, "650 nm": 62}, "permittivity_at_633_nm": {"ε1": 0.01, "ε2": 38}, "interband_ε2": {"0.5 eV": 44, "0.75 eV": 14, "1 eV": 6.7, "1.25 eV": 6.0, "1.5 eV": 13, "2 eV": 37, "3 eV": 18, "5 eV": 3.7}, "colour_CIELAB": {"L*": 86, "a*": -1, "b*": -5, "C*": 5}, "sunlight_absorbed_by_an_opaque_piece_percent": 26, "daylight_through_a_10_nm_film_percent": 10, "width_of_hyperbolic_range_eV": 0.0, "absorption_of_a_small_sphere_in_water_um2_per_um3": {"400 to 700 nm": 7.3, "700 to 1350 nm": 4.9}, "mean_interband_ε2_from_800_to_2500_nm": 13}, "ground_state": {"method": "r²SCAN", "program": "dft", "energy_above_hull_meV_per_atom": 9, "magnetic_order": "none"}, "notes_on_the_results": {"notes": ["The free electrons' plasma energy is 8.29 eV (8.3 along a, 8.2 along b and 8.4 along c). The mean ε₁ first rises through zero at 1.54 eV, but with an ε₂ of 16 that is too damped to count as a plasmon. The lowest zero that is sharp, or has little loss, is the plasmon at 12.35 eV.", "Up to 8 eV, the mean ε₂ of the transitions between bands has a local peak of 38 at 2.1 eV. It is already over 1 at 0.3 eV, the lowest energy that is looked at, so no onset is given. A clear window, in which it stays under 1 just above the plasmon, is looked for only where the plasmon lies under 5 eV.", "At 633 nm, by axis, ε is 1.3 + 35i along a, −2.6 + 40i along b and 1.4 + 38i along c. Depending on the polarisation, it reflects 62% along a, 65% along b and 63% along c, a contrast of 3 points.", "Between 0.5 and 5 eV, a small sphere of it in water absorbs with its most prominent peak at 1.51 eV, where its cross-section for each volume is 12 μm² per μm³ and ε is −4.9 + 10i for the polarisation that absorbs most. By 5 eV that cross-section has risen further, to 83. The sphere's plasmon needs ε₁ near −3.5 and a small ε₂.", "From 1.43 eV to 1.59 eV, ε₁ is negative for one polarisation and positive for another, and that is the widest of several such stretches. But to count as hyperbolic it has to be larger in size than ε₂ in both, and no such range is 0.05 eV wide. Within that stretch it comes nearest at 1.54 eV, where ε is −3.5 + 14i along a, 5.4 + 24i along b and −2.0 + 11i along c."]}, "run_times": {"this_property": ["r²SCAN single point with independent-particle optics (16 atoms, 288 k-points, 144-point k-mesh for the optics, 176 bands, k·p interpolation between the k-points): 4.0 min on 4 vCPUs (AMD EPYC)."]}}